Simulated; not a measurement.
{"formula": "Mg3AuIn", "space_group": "Pm-3m", "property": "plasma frequency and Fermi velocity", "method": {"name": "r²SCAN", "program": "The DFT code and BoltzTraP2 26.3.1", "known_error": "In our tests on 28 metals, its plasma frequencies missed the measured ones by 13% in the median and were mostly too high, most of all in the magnets Fe and FeSn, at 1.7 and 2.6 times the measured."}, "notes": ["BoltzTraP2 interpolated the bands from 440 irreducible k-points. The sums over the Fermi surface are at 300 K, without spin–orbit coupling. The plasma frequency is Drude's, unscreened. All electrons are taken to have one mean free path λ, which isn't calculated. Correlations that make electrons heavier are left out."], "structure": {"cell": {"a": 6.751}, "sites": [["Mg", "1a", 0, 0, 0], ["Mg", "8g", 0.2718, 0.2718, 0.2718], ["Au", "3c", 0, 0.5, 0.5], ["In", "3d", 0.5, 0, 0]], "relaxed_in": "r²SCAN", "starting_structure": "a calculated one from the Alexandria database"}, "values": {"plasma_frequency_eV": 6.01, "rms_fermi_velocity_1e5_m_per_s": 9.59, "resistivity_times_mean_free_path_1e-16_ohm_m2": 13.8}, "ground_state": {"method": "r²SCAN", "program": "dft", "energy_above_hull_meV_per_atom": 39, "magnetic_order": "none"}, "notes_on_the_results": {"notes": ["On their own k-mesh, these sums have 0.31 states per eV and atom at the Fermi level."]}, "run_times": {"this_property": ["r²SCAN single point with band energies (15 atoms, 128 k-points, bands at 19 k-points): 25 s on 4 vCPUs (Intel Xeon).", "r²SCAN single point with band energies, 8 runs (15 atoms, 128 k-points): from 7 s (bands at 40 k-points) to 51 s (bands at 320 k-points) on 16 vCPUs, summing to 3.6 min.", "BoltzTraP2, band interpolation and Boltzmann transport, 5 runs (15 atoms, 10 bands): from 8 s (19 irreducible k-points) to 23 s (182 irreducible k-points) on 4 vCPUs (Intel Xeon), summing to 76 s.", "Together these used 65 vCPU-minutes."]}}